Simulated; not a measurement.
{"material": "amorphous Si₈₂B₁₁Al₇ oxide", "family": "silicate glasses and oxynitrides", "design": {"base": "Si", "second": "B", "second_percent": 11, "third": "Al", "third_percent": 7, "fourth": null, "fourth_percent": 0, "nitrogen": 0}, "nominal_atomic_percent": {"Al": 2.41, "B": 3.78, "O": 65.64, "Si": 28.18}, "method": "One cell of this glass, which learned potentials quenched from the melt and DFT then relaxed. One cell's values scatter about the glass's. Springs kept the hot anions from pairing. So fast a quench leaves more disorder than a real glass has, and the composition may really crystallise or unmix. VASP then calculated the cells in r²SCAN+rVV10 at one k-point, without spin. A cell counts as relaxed if no force is over 0.15 eV/Å. A learned potential proposes how the ions follow a strain or a field, and directions in which it slides are pinned. That can leave one cell's modulus a fifth too high. The moduli are Voigt's averages, an upper bound. Neighbours are counted within 1.32 times the cation's usual distance to its three nearest anions, and their means are over the cations. The mean bond length averages each kind of bond's median. The formation energy is from the elements' crystals and molecules, whose runs had their own cutoff and k-meshes, with no correction. The electrons' responses are plain r²SCAN's. The spectrum is of independent electrons on a finer mesh, with the empty bands raised by HSE06's shift. Tauc's line is fitted where α is 30,000 to 200,000 per cm, and no gap is given where it ends well below the cells' lowest transitions. The index is at 633 nm, from ε∞ in a finite field, with that spectrum's dispersion.", "check_against_measurements": {"summary": "Against measurements on dense films and bulk glasses of oxides and oxynitrides, this method's mean error, and its root-mean-square error in a change, were: density 1% low and 5% (45 cases); Young's modulus 18% low and 21% (29 cases); index 1% high and 3% (34 cases); dielectric constant κ 3% low and 37% (76 cases); Tauc gap 13% low and 23% (31 cases, and 1 with no value). Over amorphous materials of all sorts, they were 1% high and 2% for 50 bond lengths, and 1% high and 13% for 53 coordination numbers. No formation energy or thermal conductivity was compared.", "properties": {"density": {"bar": "met", "least_change_taken_as_resolved": "12%"}, "Young's modulus": {"bar": "missed, with an error in a change of 21% (23% among films), against a bar of 11% and 64% for predicting no change", "least_change_taken_as_resolved": "26%"}, "refractive index": {"bar": "missed, with an error in a change of 4.1% among films, against a bar of 3.5% and 19% for predicting no change", "least_change_taken_as_resolved": "7%"}, "dielectric constant κ": {"bar": "missed, with an error in a change of 37% (45% among films), against a bar of 15% and 90% for predicting no change", "least_change_taken_as_resolved": "57%"}, "Tauc gap": {"bar": "missed, with an error in a change of 23%, against a bar of 9% and 39% for predicting no change", "least_change_taken_as_resolved": "26%"}, "mean bond length": {"bar": "missed, with an error in a change of 2.7% among films, against a bar of 2% and 22% for predicting no change", "least_change_taken_as_resolved": "4%"}, "mean coordination number": {"bar": "missed, with an error in a change of 13% (15% among films), against a bar of 10% and 69% for predicting no change", "least_change_taken_as_resolved": "17%"}}}, "atoms_in_the_cell": {"Al": 2, "B": 4, "O": 65, "Si": 28}, "density_g_per_cm3": 2.257, "youngs_modulus_gpa": 68.105, "mean_coordination": 3.912, "mean_bond_length_angstrom": 1.606, "formation_energy_ev_per_atom": -2.962, "static_dielectric_constant": 3.951, "refractive_index": 1.478, "tauc_gap_ev": 7.952, "bulk_modulus_gpa": 41.613, "shear_modulus_gpa": 27.748, "electronic_dielectric_constant": 2.161, "hse06_gap_between_levels_at_gamma_ev": 7.049, "failures": [], "structure_from_the_learned_potential": {"cubic_cell_side_angstrom": 11.229, "positions_angstrom": {"Al": [[10.204, 9.757, 7.924], [10.539, 9.912, 5.2]], "B": [[9.657, 2.71, 5.972], [2.509, 5.867, 7.881], [6.736, 4.638, 2.861], [5.594, 2.713, 3.879]], "O": [[5.105, 2.21, 2.713], [4.067, 5.916, 1.912], [8.216, 6.081, 10.075], [0.492, 0.038, 11.117], [9.317, 1.043, 0.181], [4.288, 4.288, 11.009], [9.355, 6.438, 7.659], [10.248, 5.382, 3.148], [0.919, 9.961, 4.621], [3.19, 2.6, 9.288], [9.106, 7.714, 2.514], [9.877, 8.707, 6.401], [6.348, 3.851, 3.916], [1.721, 4.426, 10.485], [9.516, 9.952, 3.829], [10.591, 11.06, 6.628], [8.462, 10.051, 1.401], [3.486, 0.045, 9.423], [3.278, 4.66, 4.128], [1.341, 1.345, 4.654], [10.532, 4.942, 9.474], [4.547, 9.333, 10.856], [7.313, 10.998, 10.413], [7.323, 7.725, 6.564], [3.312, 8.883, 8.612], [4.672, 9.084, 4.987], [3.145, 7.192, 4.105], [10.414, 2.409, 7.103], [5.384, 2.004, 5.027], [7.18, 8.413, 10.275], [8.241, 4.124, 8.421], [5.788, 6.429, 11.205], [3.775, 3.514, 6.395], [8.385, 3.162, 6.034], [10.212, 2.56, 4.741], [2.426, 8.376, 6.335], [4.4, 0.193, 1.161], [7.63, 5.633, 3.084], [4.322, 9.091, 2.325], [11.165, 2.546, 10.344], [10.445, 0.481, 8.959], [10.956, 9.341, 1.597], [6.992, 1.026, 1.416], [6.055, 6.662, 8.62], [4.743, 6.949, 6.332], [10.938, 4.611, 0.817], [9.144, 6.693, 4.988], [2.391, 5.671, 6.53], [1.511, 1.152, 7.841], [6.147, 2.804, 7.416], [1.117, 0.194, 2.404], [0.661, 3.325, 2.899], [2.275, 9.676, 0.832], [0.609, 9.214, 8.249], [6.717, 5.195, 6.536], [1.527, 5.786, 2.47], [4.094, 1.142, 7.213], [5.796, 10.944, 3.351], [5.788, 9.928, 8.635], [3.253, 10.964, 3.892], [8.582, 9.695, 8.505], [6.208, 4.451, 1.618], [1.225, 3.736, 5.455], [3.371, 5.122, 8.631], [1.762, 6.862, 8.421]], "Si": [[7.245, 9.756, 9.387], [3.873, 9.877, 0.977], [3.701, 7.871, 5.474], [3.04, 1.24, 8.446], [6.8, 6.881, 10.052], [8.901, 7.377, 6.409], [10.641, 1.044, 10.51], [5.068, 5.263, 0.815], [5.567, 0.782, 2.13], [0.881, 10.395, 1.187], [2.693, 4.381, 5.615], [0.253, 4.793, 2.32], [8.029, 0.135, 0.57], [3.168, 4.103, 9.866], [9.51, 9.282, 2.37], [4.529, 9.991, 3.679], [9.104, 5.41, 8.907], [9.014, 6.374, 3.412], [0.151, 4.132, 10.58], [6.171, 6.655, 7.008], [1.946, 8.397, 7.903], [4.316, 9.874, 9.344], [3.007, 5.92, 3.121], [7.361, 3.823, 7.103], [1.666, 11.172, 3.909], [4.88, 2.356, 6.506], [0.561, 2.723, 4.391], [11.154, 1.059, 7.576]]}}, "structure_relaxed_by_dft": {"cubic_cell_side_angstrom": 11.227, "positions_angstrom": {"Al": [[10.204, 9.773, 7.927], [10.535, 9.908, 5.202]], "B": [[9.649, 2.712, 5.971], [2.512, 5.87, 7.88], [6.738, 4.643, 2.864], [5.583, 2.718, 3.877]], "O": [[5.088, 2.214, 2.709], [4.068, 5.913, 1.915], [8.217, 6.086, 10.084], [0.504, 0.048, 11.115], [9.317, 1.031, 0.175], [4.293, 4.288, 11.007], [9.347, 6.441, 7.663], [10.249, 5.377, 3.151], [0.921, 9.951, 4.631], [3.208, 2.599, 9.278], [9.115, 7.713, 2.518], [9.872, 8.716, 6.405], [6.344, 3.855, 3.918], [1.725, 4.416, 10.464], [9.521, 9.958, 3.824], [10.598, 11.061, 6.62], [8.452, 10.049, 1.4], [3.487, 0.04, 9.426], [3.274, 4.658, 4.132], [1.343, 1.34, 4.658], [10.532, 4.943, 9.471], [4.554, 9.321, 10.852], [7.293, 11.0, 10.415], [7.319, 7.731, 6.561], [3.314, 8.871, 8.613], [4.68, 9.081, 4.989], [3.142, 7.192, 4.107], [10.406, 2.407, 7.104], [5.367, 2.007, 5.023], [7.176, 8.42, 10.274], [8.233, 4.129, 8.425], [5.785, 6.434, 11.209], [3.763, 3.506, 6.404], [8.378, 3.166, 6.035], [10.21, 2.552, 4.74], [2.43, 8.378, 6.337], [4.403, 0.189, 1.158], [7.631, 5.64, 3.087], [4.334, 9.088, 2.325], [11.159, 2.545, 10.329], [10.448, 0.466, 8.953], [10.951, 9.346, 1.584], [6.992, 1.035, 1.418], [6.062, 6.667, 8.621], [4.738, 6.944, 6.335], [10.95, 4.603, 0.814], [9.143, 6.691, 4.993], [2.386, 5.669, 6.529], [1.511, 1.159, 7.848], [6.139, 2.799, 7.418], [1.119, 0.189, 2.409], [0.669, 3.32, 2.899], [2.281, 9.674, 0.833], [0.607, 9.219, 8.248], [6.712, 5.196, 6.536], [1.526, 5.785, 2.472], [4.089, 1.125, 7.205], [5.797, 10.952, 3.354], [5.786, 9.924, 8.624], [3.253, 10.955, 3.891], [8.585, 9.703, 8.509], [6.209, 4.455, 1.618], [1.217, 3.733, 5.46], [3.383, 5.129, 8.628], [1.76, 6.864, 8.422]], "Si": [[7.241, 9.762, 9.382], [3.88, 9.868, 0.975], [3.703, 7.871, 5.476], [3.043, 1.235, 8.445], [6.799, 6.886, 10.056], [8.9, 7.383, 6.41], [10.641, 1.041, 10.502], [5.069, 5.264, 0.817], [5.565, 0.789, 2.129], [0.887, 10.395, 1.185], [2.687, 4.376, 5.618], [0.255, 4.788, 2.321], [8.021, 0.136, 0.57], [3.18, 4.103, 9.857], [9.509, 9.283, 2.365], [4.535, 9.99, 3.682], [9.1, 5.413, 8.912], [9.018, 6.373, 3.415], [0.156, 4.13, 10.571], [6.17, 6.655, 7.008], [1.943, 8.398, 7.904], [4.317, 9.867, 9.341], [3.007, 5.916, 3.124], [7.354, 3.822, 7.106], [1.666, 11.163, 3.916], [4.872, 2.349, 6.507], [0.561, 2.717, 4.391], [11.154, 1.062, 7.571]]}}, "run_times": ["melt and quench on the learned potential PET-MAD-S 1.6 (with VASP's single points, to correct its pressure), 6 runs (99 atoms): 3,811 to 8,782 s each on 4 vCPUs (AMD EPYC, Intel Xeon).", "r²SCAN+rVV10 relaxation in VASP, 6 runs (99 atoms): 194 to 1,673 s each on 16 vCPUs (AMD EPYC, Intel Xeon).", "r²SCAN response to a field in VASP, 4 runs (99 atoms): 1,489 to 2,009 s each on 16 vCPUs (AMD EPYC).", "r²SCAN+rVV10 force constants in VASP, 4 runs (99 atoms): 499 to 813 s each on 16 vCPUs (AMD EPYC).", "r²SCAN+rVV10 elastic constants in VASP, 6 runs (99 atoms): 517 to 2,371 s each on 16 vCPUs (AMD EPYC, Intel Xeon).", "HSE06 levels in VASP, 4 runs (99 atoms): 112 to 212 s each on 16 vCPUs (AMD EPYC).", "r²SCAN optical spectrum in VASP, 4 runs (99 atoms): 604 to 718 s each on 16 vCPUs (AMD EPYC).", "r²SCAN response to a field in VASP (again, by damped steps, as the Born charges had missed their sum rule), 2 runs (99 atoms): 943 to 2,030 s each on 16 vCPUs (AMD EPYC, Intel Xeon)."]}